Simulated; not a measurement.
{"formula": "CuPtSe4", "space_group": "P2/m", "property": "relaxed structure and formation energy", "method": {"name": "r²SCAN", "program": "dft", "known_error": "On compounds other than oxides and halides in our tests, it missed measured formation enthalpies by 0.06 eV per atom and volumes by 1.6% on average. Its competing phases and elements may have used any of our builds. Put on one zero, their energies agreed within 0.13 meV per atom in nine of ten, but about one magnetic run in fifty ended in another state."}, "notes": ["A learned potential took the relaxation's first steps, and DFT finished it. No distortion of lower symmetry was looked for, except any that an order of spins or orbitals brings, so the crystal may be unstable against one.", "The values with spin–orbit coupling rest on a further run, with no atom moved. All the others leave it out.", "The hull is built from a list of measured and predicted phases of these elements, in the same method. Most of those were relaxed by a learned potential and then loosely by DFT, which in a few left the potential's cell as it was.", "In our tests the cohesive energies of 22 transition metals missed by 0.4 eV per atom on average, and a compound carries its elements' errors in proportion.", "The states at the Fermi level are averaged over about 0.1 eV.", "A label such as Se1 counts that element's sites, in the structure's order.", "The formation energy is relative to fcc Cu, fcc Pt and trigonal Se.", "Our list of phases has no other structure of this formula, so none was compared."], "structure": {"cell": {"a": 4.88, "b": 3.672, "c": 6.978, "beta": 92.9}, "sites": [["Cu", "1a", 0, 0, 0], ["Pt", "1f", 0, 0.5, 0.5], ["Se", "2m", 0.302, 0, 0.3815], ["Se", "2n", 0.2149, 0.5, 0.8368]], "relaxed_in": "r²SCAN", "before_relaxation": {"source": "a calculated one from the Alexandria database", "space_group": "P2/m", "cell": {"a": 4.888, "b": 3.724, "c": 6.893, "beta": 92.78}, "sites": [["Cu", "1a", 0, 0, 0], ["Pt", "1f", 0, 0.5, 0.5], ["Se", "2m", 0.2967, 0, 0.3747], ["Se", "2n", 0.2255, 0.5, 0.8397]]}}, "values": {"formation_energy_eV_per_atom": -0.234, "energy_above_hull_meV_per_atom": 63, "cohesive_energy_eV_per_atom": 3.51, "band_gap_eV": 0.0, "states_at_fermi_level_per_eV_per_atom": 0.42, "unenhanced_sommerfeld_coefficient_mJ_per_K2_per_mol_of_atoms": 0.98, "density_g_per_cm3": 7.64, "volume_Å3_per_atom": 20.81, "magnetic_order": "none", "formation_energy_with_spin_orbit_eV_per_atom": -0.228, "band_gap_with_spin_orbit_eV": 0.0, "states_at_fermi_level_with_spin_orbit_per_eV_per_atom": 0.42, "dimensions_of_bonding": 3, "is_polar": false, "nearest_neighbours_Å": {"Cu–Se": 2.43, "Se–Se": 2.48, "Pt–Se": 2.52}, "neighbours": {"Cu": "6 Se (4 at 2.43 and 2 at 2.98 Å)", "Pt": "6 Se at 2.52 Å [PtSe₆ octahedron, angles 85 to 95°]", "Se1": "1 Se at 2.48 Å, 2 Pt at 2.52 Å and 1 Cu at 2.98 Å", "Se2": "2 Cu at 2.43 Å and 1 Pt at 2.52 Å"}, "shortest_distances_of_other_pairs_Å": {"Cu–Cu": 3.67, "Pt–Pt": 3.67, "Cu–Pt": 3.94}, "lowest_mixture_of_other_formulas": [{"formula": "PtSe2", "space_group": "P-3m1", "share_of_atoms": 0.5, "formation_energy_eV_per_atom": -0.458, "structure_is_from": "the Materials Project"}, {"formula": "CuSe", "space_group": "P-3m1", "share_of_atoms": 0.333, "formation_energy_eV_per_atom": -0.203, "structure_is_from": "our own calculations"}, {"formula": "Se", "share_of_atoms": 0.167}], "energy_above_that_mixture_meV_per_atom": 63}, "notes_on_the_results": {"notes": ["Through its 6 Se, Cu shares edges with 2 Cu and 4 Pt. Through its 6 Se, Pt shares edges with 4 Cu and 2 Pt.", "No lower state came from starting with parallel or opposed spins."]}, "run_times": {"relaxation_and_ground_state": ["The learned potential PET-MAD, first guess at the structure, which DFT may not use (6 atoms): 10 s on 4 vCPUs (AMD EPYC).", "r²SCAN single point, 8 runs (6 atoms): from 7 s (252 k-points, light settings) to 20 s (252 k-points, spin-polarised, light settings) on 4 vCPUs (AMD EPYC), summing to 1.8 min.", "r²SCAN single point, 4 runs (12 atoms, spin-polarised, light settings): from 11 s (120 k-points) to 14 s (126 k-points) on 16 vCPUs (AMD EPYC), summing to 51 s.", "r²SCAN relaxation (6 atoms, 320 k-points, 7 steps): 11 s on 16 vCPUs (AMD EPYC).", "r²SCAN single point with band energies (6 atoms, 360 k-points, bands at 484 k-points): 11 s on 16 vCPUs (AMD EPYC).", "r²SCAN single point with density of states (6 atoms, 144 k-points, 1,152-point k-mesh for the density of states): 8 s on 16 vCPUs (AMD EPYC).", "r²SCAN+SOC single point with density of states (6 atoms, 144 k-points, 1,152-point k-mesh for the density of states): 26 s on 16 vCPUs (AMD EPYC).", "Together these used 36 vCPU-minutes."]}}